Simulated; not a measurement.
{"formula": "Sr3Pt3Zn2", "space_group": "Cmcm", "property": "optical response and colour of a metal", "method": {"name": "r²SCAN", "program": "dft", "known_error": "In our tests on 21 metals, its reflectance near 633 nm missed the measured one by 4 percentage points in the median, but by 19 to 28 in copper, TiN and AuAl₂, and in an earlier test by 38 in VN."}, "notes": ["The spectrum is that of independent particles, without local fields or spin–orbit coupling. The free electrons' damping isn't calculated, but taken as 0.1 eV. The transitions between bands are smeared by 0.1 eV, and their lifetimes, which would smooth peaks and dips, are left out.", "A reflectance is a flat surface's at normal incidence, and the colour is that of its mirror reflection in daylight. They and ε are means over polarisations. The film is free-standing and has that mean ε, and the sunlight is AM1.5G. The sphere is far smaller than the wavelength, and a value for a range is a mean over photon energy. The dip is the lowest clear local minimum from 390 to 750 nm, and its place is only rough.", "The lowest plasmon is taken as the first energy at which ε₁ rises through zero with an ε₂ under 2, or under 5 if that zero is sharp. The strongest peak of energy loss can lie far higher."], "structure": {"cell": {"a": 4.427, "b": 11.246, "c": 14.85}, "sites": [["Sr", "4c", 0, 0.131, 0.25], ["Sr", "8f", 0, 0.4159, 0.1095], ["Pt", "4c", 0, 0.8203, 0.25], ["Pt", "8f", 0, 0.1125, 0.0392], ["Zn", "8f", 0, 0.2847, 0.5866]], "relaxed_in": "r²SCAN", "starting_structure": "a calculated one from the Alexandria database"}, "values": {"unscreened_plasma_energy_of_free_electrons_eV": 2.98, "least_unscreened_plasma_energy_over_polarisations_eV": 2.5, "polarisation_of_plasmon_and_onset": "along a", "lowest_plasmon_eV": 7.05, "interband_onset_eV": null, "reflectance_percent": {"450 nm": 42, "550 nm": 48, "633 nm": 51, "650 nm": 50}, "permittivity_at_633_nm": {"ε1": -1.3, "ε2": 15}, "dip_in_reflectance": {"wavelength_nm": 400, "reflectance_percent": 42}, "interband_ε2": {"0.5 eV": 57, "0.75 eV": 47, "1 eV": 35, "1.25 eV": 23, "1.5 eV": 19, "2 eV": 15, "3 eV": 9.9, "5 eV": 4.7}, "plasmonic_quality_−ε1/ε2_at_633_nm": 0.09, "colour_CIELAB": {"L*": 75, "a*": 1, "b*": 7, "C*": 7}, "sunlight_absorbed_by_an_opaque_piece_percent": 45, "daylight_through_a_10_nm_film_percent": 35, "width_of_hyperbolic_range_eV": 0.0, "absorption_of_a_small_sphere_in_water_um2_per_um3": {"400 to 700 nm": 22, "700 to 1350 nm": 7.2}, "mean_interband_ε2_from_800_to_2500_nm": 35}, "ground_state": {"method": "r²SCAN", "program": "dft", "energy_above_hull_meV_per_atom": 31, "magnetic_order": "none"}, "notes_on_the_results": {"notes": ["The free electrons' plasma energy is 2.98 eV (3.2 along a, 2.5 along b and 3.1 along c). The plasmon is given for light polarised along a, where the crystal conducts best. That polarisation's ε₁ first rises through zero at 1.90 eV, but with an ε₂ of 13 that is too damped to count as a plasmon. The lowest zero that is sharp, or has little loss, is the plasmon at 7.05 eV. By axis, the lowest plasmons are: 7.05 eV (a zero at 1.90 eV is too damped) along a, 6.89 eV (a zero at 0.27 eV is too damped) along b and 7.02 eV (a zero at 0.47 eV is too damped) along c.", "For light polarised along a, the ε₂ of the transitions between bands is already over 1 at 0.3 eV, the lowest energy that is looked at, so no onset is given. A clear window, in which it stays under 1 just above the plasmon, is looked for only where the plasmon lies under 5 eV.", "At 633 nm, by axis, ε is 0.16 + 13i along a, −1.2 + 17i along b and −3.0 + 15i along c. Depending on the polarisation, it reflects 46% along a, 53% along b and 53% along c, a contrast of 7 points.", "The absorption of a small sphere of it in water has no strong, clear peak between 0.5 and 5 eV, but rises to 105 μm² per μm³ by 5 eV. The sphere's plasmon needs ε₁ near −3.5 and a small ε₂.", "From 2.32 eV to 3.40 eV, ε₁ is negative for one polarisation and positive for another, and that is the widest of several such stretches. But to count as hyperbolic it has to be larger in size than ε₂ in both, and no such range is 0.05 eV wide. Within that stretch it comes nearest at 3.22 eV, where ε is 0.05 + 10i along a, −1.5 + 9.9i along b and 1.7 + 11i along c."]}, "run_times": {"this_property": ["r²SCAN single point with independent-particle optics (16 atoms, 160 k-points, 40-point k-mesh for the optics, 275 bands, k·p interpolation between the k-points): 3.0 min on 4 vCPUs (AMD EPYC)."]}}